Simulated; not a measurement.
{"formula": "Ba2SrCaSb2O", "space_group": "Immm", "property": "dielectric response", "method": {"name": "r²SCAN perturbation theory for the field, and r²SCAN+rVV10 finite displacements for the vibrations, at 0 K", "program": "dft", "known_error": "In our tests against measurements, in r²SCAN, electronic permittivities of main-group and closed-shell compounds were typically 4% too high (65 crystals), and static ones from 20 to 40 were 16% off (20, mostly measured at room temperature)."}, "notes": ["In our tests on crystals that have gaps under 1.5 eV and no Pb or Bi, the electronic permittivity was up to 40% off.", "The indices and the reflectance, at normal incidence, hold well below the gap and above the vibrations, and the polarisability is by Clausius and Mossotti's relation. A single permittivity is a mean over directions, and the single index and the reflectance follow from the mean electronic permittivity. The principal indices are listed lowest first, and the birefringence is their spread.", "Tensors have x along a and y in the plane of a and b, and a Born tensor is that of the atom at its site's listed position, with a row for each direction of the field.", "The listed frequencies are harmonic, at Γ and transverse, with each degenerate set given once. Stability away from Γ wasn't calculated.", "The values leave out spin–orbit coupling.", "The remaining notes are on the crystal's structure and ground state.", "Without spin–orbit coupling, a narrow gap in r²SCAN+rVV10 of a compound of Sb, Te, Hg or Tl can be too wide as well as too narrow.", "With spin–orbit coupling a gap in r²SCAN+rVV10 is usually too narrow, so it needn't be nearer the real one than the gap without."], "caution": "Some of these results are doubtful; see the notes after them.", "structure": {"cell": {"a": 4.924, "b": 5.021, "c": 17.775}, "sites": [["Ba", "4i", 0, 0, 0.3338], ["Sr", "2b", 0, 0.5, 0.5], ["Ca", "2d", 0.5, 0, 0.5], ["Sb", "4i", 0, 0, 0.1302], ["O", "2c", 0.5, 0.5, 0]], "relaxed_in": "r²SCAN+rVV10", "starting_structure": "a calculated one from the Open Quantum Materials Database"}, "values": {"static_permittivity": 21.5, "electronic_permittivity": 7.83, "ionic_permittivity": 13.7, "refractive_index": 2.8, "principal_refractive_indices": [2.628, 2.856, 2.902], "birefringence": 0.274, "reflectance_below_the_gap": 0.224, "electronic_polarisability_Å3_per_formula_unit": 36.4, "static_permittivity_tensor": [[22.6, 0, 0], [0, 18.4, 0], [0, 0, 23.6]], "electronic_permittivity_tensor": [[8.42, 0, 0], [0, 8.15, 0], [0, 0, 6.91]], "born_charges_e": [{"site": "Ba", "mean": 2.59, "tensor": [[2.69, 0, 0], [0, 2.69, 0], [0, 0, 2.38]]}, {"site": "Sr", "mean": 2.24, "tensor": [[2.63, 0, 0], [0, 2.01, 0], [0, 0, 2.09]]}, {"site": "Ca", "mean": 2.31, "tensor": [[2.04, 0, 0], [0, 2.76, 0], [0, 0, 2.12]]}, {"site": "Sb", "mean": -3.3, "tensor": [[-3.43, 0, 0], [0, -3.44, 0], [0, 0, -3.04]]}, {"site": "O", "mean": -3.11, "tensor": [[-3.18, 0, 0], [0, -3.28, 0], [0, 0, -2.88]]}], "infrared_active_frequencies_cm-1": [73, 84, 90, 100, 115, 118, 131, 162, 190, 213, 260, 307], "permittivity_that_each_adds": [4.8, 0.54, 0.12, 2.56, 3.12, 0.04, 0.12, 0.51, 0.12, 0.55, 0.59, 0.63], "other_optical_frequencies_cm-1": [57, 63, 90, 103, 108, 112], "highest_polar_longitudinal_frequency_cm-1": 345}, "ground_state": {"method": "r²SCAN+rVV10", "program": "dft", "energy_above_hull_meV_per_atom": 9, "magnetic_order": "none"}, "notes_on_the_results": {"notes": ["The least direct gap is only 0.64 eV in r²SCAN+rVV10, whose gaps are usually too narrow, so the electronic permittivity and the figures that grow with it may be too large. In our tests r²SCAN's ε∞ was 7% above measurement in GaAs, but 29% in Cu₂O, whose band edge has d states.", "Of the 13.7 that the ions add to the mean permittivity, 4.80 comes from the vibration at 73 cm⁻¹ (kinetic energy 54% Ba, 27% Sb and 14% O), 3.12 from that at 115 cm⁻¹ (44% Sb, 28% Sr and 24% Ca) and 2.56 from that at 100 cm⁻¹ (60% Sb, 20% Sr and 12% Ba). The polar vibrations' mean frequency, weighted by what each adds and taken over inverse squares, is 95 cm⁻¹.", "The lowest optical vibration's kinetic energy is 51% Ba and 49% Sb, and the highest one's 94% O.", "The structure's symmetry forbids piezoelectricity."]}, "run_times": {"this_property": ["r²SCAN+rVV10 finite-difference Γ-point phonons with their ground state (7 atoms, 240 k-points): 86 s on 16 vCPUs (AMD EPYC).", "r²SCAN DFPT permittivity and Born charges with their ground state (7 atoms, 240 k-points, further k-points of its own for the field's response): 49 s on 16 vCPUs (AMD EPYC).", "Together these used 36 vCPU-minutes."]}}